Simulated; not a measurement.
{"guest": "B", "face": "Mo(100)", "about": "B in place of Mo, from the face inwards. That bears on whether it gathers at the face of a growing film of Mo, or is buried in it.", "method": "Plane-wave PAW DFT in VASP 6.6.1, with its usual datasets at 450 eV. rev-vdW-DF2 made the structures, from the proposals of the learned potential PET-MAD. RPBE, BEEF-vdW and r²SCAN+rVV10 are single points on those, with all lengths scaled to each one's own lattice. The face is an ideal one, in a small cell with no other defect, and energies are electronic unless they say otherwise. The slab is Mo56, 9.3 Å thick with its lowest 16 atoms held, in a cell of 0.79 nm² by 22.9 Å. Its k-mesh is 3×3 for structures and 4×4 shifted for energies, which are extrapolated from a Gaussian smearing of 0.2 eV, and have a dipole correction. The slab's runs have no spin, and each state was tested for a magnet from one start in rev-vdW-DF2. Against rev-vdW-DF2's, lengths are +0.9% in RPBE, +0.6% in BEEF-vdW, +0.0% in r²SCAN+rVV10. The guest is counted from BH3 less 3/2 H2, in the gas, and the atom that it replaces from solid Mo.", "search": "One Mo atom was replaced in each of 4 of its planes. At each site, PET-MAD relaxed 32 starts up to 1.5 Å off the site, and DFT the lowest one or two that stayed within 2.4 Å of it and left the other atoms on theirs. Any structure in which whole planes of the film had slid was set aside, even if lower, since these values are for the unfaulted film. The guest may be lower between the atoms, on top of the face, or where a neighbour has filled the site, none of which is sought here, and nor is any barrier.", "known_errors": ["Our check against measurements, mostly quoted ones, had only lone atoms in pure metals, with no halogen and only two on a lattice site. It added the interstitials' zero-point energies. For the deepest H's energy against the enthalpy of solution in the bulk, in 14 cases (H), rev-vdW-DF2 was off by a mean 0.11 eV (24% of their mean size), and by 21% in the changes between them, which met our mark. The first figure is 42% in RPBE, 52% in BEEF-vdW and 23% in r²SCAN+rVV10. For the face's state against the deepest, beside the enthalpy of segregation, in 15 cases (C, S, Si and H), rev-vdW-DF2 was off by a mean 0.29 eV (23% of their mean size), and by 56% in the changes between them, which missed our mark. The first figure is 25% in RPBE, 25% in BEEF-vdW and 30% in r²SCAN+rVV10. Those on a lattice site were off by 0.70 eV (50%) and 0.75 eV (79%), against measurements that we had marked beforehand as weak.", "In random samples, the differences between a case's states and tops moved by a mean 0.01 eV (1% of their mean size) and at most 0.10 eV, in 174 cases, with two more k-points each way in rev-vdW-DF2. Lone atoms' formation energies then moved by a mean 0.01 eV (1% of their mean size) and at most 0.14 eV, in 171 cases. The Bader charges' grid wasn't tested.", "Our DFT code, a second code with its own datasets, differed on the energies between states and tops by a mean 0.02 eV (1% of their mean size) and at most 0.14 eV, in 122 cases, and in r²SCAN+rVV10 by a mean 0.02 eV (1% of their mean size) and at most 0.15 eV, in 122 cases. It didn't repeat the formation energies.", "On lattice sites, a larger slab moved those differences in rev-vdW-DF2 by a mean 0.11 eV (13% of their mean size) and at most 0.53 eV, in 18 cases, and the formation energies by a mean 0.09 eV (5% of their mean size) and at most 0.59 eV, in 20 cases.", "Between the atoms, a larger slab moved those differences in rev-vdW-DF2 by a mean 0.08 eV (4% of their mean size) and at most 0.37 eV, in 9 cases, and the formation energies by a mean 0.05 eV (4% of their mean size) and at most 0.20 eV, in 9 cases.", "With three times the starts, on the same potential, 1 of 119 states and 1 of 15 tops were new or over 0.05 eV lower."], "sites": [{"site_under_the_outermost_atoms_Å": 0.0, "the_guest_lies": "in the site", "formation_energy_eV": {"rev-vdW-DF2": -1.58, "RPBE": -1.32, "BEEF-vdW": -1.37, "r²SCAN+rVV10": -1.59, "range": "0.27 eV, 18% of their mean size", "signs": "agree"}, "energy_over_that_at_4.6_Å_eV": {"rev-vdW-DF2": -2.79, "RPBE": -2.79, "BEEF-vdW": -2.82, "r²SCAN+rVV10": -3.04, "range": "0.25 eV, 9% of their mean size", "signs": "agree"}, "in_rev-vdW-DF2": {"move_off_the_site_Å": 0.78, "height_over_the_clean_face's_outermost_atoms_Å": -0.75, "nearest_neighbours_Å": {"Mo": [2.28, 2.28, 2.3, 2.3, 2.35]}, "bader_charge_e": -0.82, "largest_move_of_a_film_atom_Å": 0.24, "it_and_its_neighbours_Å": "B 0.00 0.00 -0.75; Mo -2.18 0.00 -1.41; Mo 2.18 0.00 -1.41; Mo 0.00 -2.20 -1.40; Mo 0.00 2.20 -1.40; Mo 0.01 0.00 -3.10"}}, {"site_under_the_outermost_atoms_Å": 1.4, "the_guest_lies": "in the site", "formation_energy_eV": {"rev-vdW-DF2": -0.51, "RPBE": -0.25, "BEEF-vdW": -0.27, "r²SCAN+rVV10": -0.34, "range": "0.26 eV, 76% of their mean size", "signs": "agree"}, "energy_over_that_at_4.6_Å_eV": {"rev-vdW-DF2": -1.71, "RPBE": -1.72, "BEEF-vdW": -1.72, "r²SCAN+rVV10": -1.79, "range": "0.08 eV, 5% of their mean size", "signs": "agree"}, "in_rev-vdW-DF2": {"move_off_the_site_Å": 0.71, "height_over_the_clean_face's_outermost_atoms_Å": -2.09, "nearest_neighbours_Å": {"Mo": [2.23, 2.28, 2.28, 2.39, 2.39, 2.52, 2.54, 2.55]}, "bader_charge_e": -0.77, "largest_move_of_a_film_atom_Å": 1.11, "it_and_its_neighbours_Å": "B 0.00 0.00 -2.09; Mo 0.00 -1.99 -3.09; Mo 1.43 0.53 -0.39; Mo -1.43 0.53 -0.39; Mo -2.19 0.30 -3.01; Mo 2.19 0.30 -3.01; Mo 0.00 0.27 -4.60; Mo 0.00 2.42 -2.86; Mo 0.00 -1.70 -0.19"}}, {"site_under_the_outermost_atoms_Å": 3.0, "the_guest_lies": "in the site", "formation_energy_eV": {"rev-vdW-DF2": 0.58, "RPBE": 0.82, "BEEF-vdW": 0.82, "r²SCAN+rVV10": 0.81, "range": "0.24 eV, 32% of their mean size", "signs": "agree"}, "energy_over_that_at_4.6_Å_eV": {"rev-vdW-DF2": -0.63, "RPBE": -0.65, "BEEF-vdW": -0.63, "r²SCAN+rVV10": -0.64, "range": "0.02 eV, 3% of their mean size", "signs": "agree"}, "in_rev-vdW-DF2": {"move_off_the_site_Å": 0.69, "height_over_the_clean_face's_outermost_atoms_Å": -3.72, "nearest_neighbours_Å": {"Mo": [2.36, 2.37, 2.37, 2.38, 2.47]}, "bader_charge_e": -0.68, "largest_move_of_a_film_atom_Å": 0.08, "it_and_its_neighbours_Å": "B 0.00 0.00 -3.72; Mo -2.18 0.00 -4.60; Mo 0.02 2.20 -4.60; Mo 0.02 -2.20 -4.60; Mo 2.22 0.00 -4.59; Mo 0.02 0.00 -6.19"}}, {"site_under_the_outermost_atoms_Å": 4.6, "the_guest_lies": "in the site", "formation_energy_eV": {"rev-vdW-DF2": 1.21, "RPBE": 1.47, "BEEF-vdW": 1.45, "r²SCAN+rVV10": 1.45, "range": "0.26 eV, 19% of their mean size", "signs": "agree"}, "in_rev-vdW-DF2": {"move_off_the_site_Å": 0.51, "height_over_the_clean_face's_outermost_atoms_Å": -4.56, "nearest_neighbours_Å": {"Mo": [2.4, 2.43, 2.46, 2.49, 2.62]}, "bader_charge_e": -0.68, "largest_move_of_a_film_atom_Å": 0.11, "it_and_its_neighbours_Å": "B 0.00 0.00 -4.56; Mo -0.33 1.86 -3.07; Mo 1.89 -0.36 -3.08; Mo -0.34 1.83 -6.17; Mo 1.86 -0.37 -6.17; Mo 1.87 1.84 -4.62"}}], "doubts": ["Some of these results are doubtful; see the notes after them."], "notes_on_the_results": {"doubts": ["The state at 0.0 Å may be a magnet, as its test with spin gave no usable energy.", "The state at 1.4 Å has a whole plane of the film shifted sideways by 0.3 Å, so its energy may depend on the slab's size."]}, "run_times": ["rev-vdW-DF2 single points on a crystal at several volumes in VASP (1 atoms): 353 s on 16 vCPUs (AMD EPYC).", "RPBE single points on a crystal at several volumes in VASP (1 atoms): 25 s on 16 vCPUs (AMD EPYC).", "BEEF-vdW single points on a crystal at several volumes in VASP (1 atoms): 420 s on 16 vCPUs (AMD EPYC).", "r²SCAN+rVV10 single points on a crystal at several volumes in VASP (1 atoms): 94 s on 16 vCPUs (AMD EPYC).", "a search with the learned potential PET-MAD, 5 runs (56 atoms): 44 to 73 s each on 16 vCPUs (AMD EPYC, Intel Xeon).", "rev-vdW-DF2 relaxation of a slab in VASP, with the learned potential PET-MAD choosing the steps, 8 runs (56 atoms): 1,289 to 3,651 s each on 16 vCPUs (AMD EPYC, Intel Xeon).", "rev-vdW-DF2 single point on a slab in VASP, with Bader's charges by critic2, 6 runs (56 atoms): 815 to 1,481 s each on 16 vCPUs (AMD EPYC, Intel Xeon).", "RPBE, BEEF-vdW and r²SCAN+rVV10 single points on a slab in VASP, 5 runs (56 atoms): 3,383 to 4,756 s each on 16 vCPUs (AMD EPYC, Intel Xeon).", "rev-vdW-DF2 test for spin in VASP, 5 runs (56 atoms): 2,571 to 11,048 s each on 16 vCPUs (AMD EPYC, Intel Xeon).", "rev-vdW-DF2 relaxation of a molecule, and its single points in four functionals, in VASP, 2 runs (2 to 4 atoms): 132 to 462 s each on 16 vCPUs (AMD EPYC)."]}